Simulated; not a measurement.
{"formula": "Sr2Zn2O2SeS", "space_group": "P3m1", "property": "point defect", "of": {"defect": "S vacancy"}, "method": {"name": "HSE06 supercell at one k-point, with the atoms held where r²SCAN left them after a search in PBEsol, and corrected for its size", "program": "VASP 6.6.1, with our DFT code for the band gap and the permittivities, and pydefect 0.10.1 for the correction", "known_error": "Seven anion vacancies' levels were 0.5 eV from measured ones on average."}, "notes": ["Charges from +2 to −2 were calculated, in a supercell of 56 atoms whose images lie 10.5 Å apart. There, at one mean-value k-point, away from Γ, VASP relaxed 13 defect structures with PBEsol, and then, with r²SCAN, the best at each charge that the defect held. A relaxation stops, often at its first step in the second functional, once it is predicted to gain under 4 meV more in the first or 8 meV in the second, and that gain is counted. One that runs out of steps may have up to 50 meV left. The size correction (after Kumagai and Oba) uses a static permittivity of 9.2 to 10.9 by axis.", "The remaining notes are on the crystal's structure and ground state.", "The gap in r²SCAN is typically 20 to 30% too narrow, by our tests."], "caution": "Some of these results are doubtful; see the notes after them.", "structure": {"cell": {"a": 3.968, "c": 11.684}, "sites": [["Sr", "1a", 0, 0, 0], ["Sr", "1b", "1/3", "2/3", 0.4887], ["Zn", "1c", "2/3", "1/3", 0.2643], ["Zn", "1c", "2/3", "1/3", 0.7754], ["O", "1c", "2/3", "1/3", 0.4257], ["O", "1c", "2/3", "1/3", 0.9369], ["Se", "1a", 0, 0, 0.6931], ["S", "1b", "1/3", "2/3", 0.1945]], "relaxed_in": "r²SCAN", "starting_structure": "a calculated one from the Open Quantum Materials Database"}, "values": {"host_band_gap_eV": 3.1, "stable_charges": [2, 0, -1], "transition_levels": [{"charges": "+2/0", "above_valence_band_eV": 1.64, "below_conduction_band_eV": 1.46}, {"charges": "0/-1", "above_valence_band_eV": 2.88, "below_conduction_band_eV": 0.22}]}, "ground_state": {"method": "r²SCAN", "program": "our DFT code", "energy_above_hull_meV_per_atom": 3, "magnetic_order": "none"}, "notes_on_the_results": {"notes": ["VASP then ran HSE06 on five of the defect's structures and on the perfect cell, with the atoms held. Those are the states that were stable in r²SCAN or might become so, and the hybrid hasn't tested any other charge. The valence-band top is the perfect cell's highest level, moved by r²SCAN's step from its k-point to the true top, and the gap of 3.1 eV is HSE06's by our DFT code.", "As the Fermi level rises through the gap, the defect's charge goes from +2 to 0, then −1. (+2/0) lies 1.64 eV above the valence-band top and 1.46 eV below the conduction-band bottom. It takes more than one electron at once (negative U), and there the charge +1 lies 0.14 eV higher. (0/−1) lies 2.88 eV above the valence-band top and 0.22 eV below the conduction-band bottom.", "Counting from the valence-band top, the study from r²SCAN's energies, in the same gap, has (+2/0) at 1.53 eV; (0/−1) at 2.77 eV; (−1/−2) at 3.01 eV.", "At a charge of +2, its 3 nearest Zn (at first 2.43 Å away) move about 0.6 Å outwards. At a charge of 0, its 3 nearest Zn (at first 2.43 Å away) move by up to 0.5 Å outwards and 0.5 Å inwards. At a charge of −1, with one unpaired electron and 39% of the atoms' spin on one Zn, its 3 nearest Zn (at first 2.43 Å away) move by 0.3 to 0.5 Å inwards.", "HSE06 often makes so wide a gap too narrow, by a few tenths of an eV or, in the widest, by over 2 eV, so levels may lie further from one edge or both than is given, and one just inside the true gap may be missed."]}, "run_times": {"this_property": ["Our DFT code, r²SCAN single point (8 atoms, 72 k-points): 7 s on 4 vCPUs (AMD EPYC).", "Our DFT code, HSE06 single point (8 atoms, 72 k-points): 36 s on 16 vCPUs (AMD EPYC).", "Our DFT code, r²SCAN single point with band energies (8 atoms, 144 k-points, bands at 4 k-points): 7 s on 4 vCPUs (AMD EPYC).", "Our DFT code, r²SCAN DFPT Γ-point phonons, permittivity and Born charges with their ground state (8 atoms, 144 k-points, further k-points of its own for the field's response): 40 s on 16 vCPUs (AMD EPYC).", "pydefect, finite-size charge corrections, 18 runs: 2 to 3 s each on 4 vCPUs, summing to 41 s.", "Its runs, timed or not, include those on the perfect crystal, and the semilocal search for the defect's structures."]}}